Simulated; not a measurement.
{"formula": "CaFeGaO4", "space_group": "Cmcm", "property": "lattice thermal conductivity", "of": {"temperature_K": 600}, "method": {"name": "the phonons' Boltzmann equation with three-phonon, four-phonon and isotope scattering but none by spins, and wave-like tunnelling between branches, on forces from r²SCAN+U", "program": "The DFT code, phono3py 4.13 and FourPhonon 1.3, with our own scripts for the force constants", "known_error": "In our test of r²SCAN near 300 K on 44 crystals that are bonded in three dimensions, it lay typically 13% above single crystals' measured values and 50% above polycrystals', and one in ten was off by a factor of 2. None of those was a metal or a magnet, or held hydrogen."}, "notes": ["The crystal is taken as perfectly ordered, and any mixing of its elements on one kind of site, as in a solid solution, would usually lower the conductivity, and greatly if their masses differ widely.", "The conductivity is a mean over directions, for the perfect lattice as it is at 0 K, whether or not that survives to this temperature.", "The force constants were fitted to the forces in 50 randomly displaced supercells, with Born charges found by perturbation theory with PBEsol+U, on the crystal as relaxed in that, with a U of 3.5 eV on Fe.", "The strongest bonds set the cubic forces' share, which says little of a loosely held atom.", "The carriers' medians are weighted by the heat that each mode carries, and that of the free path needn't be the product of the other two. These medians follow whichever modes still carry the heat, so more scattering can raise them.", "The carriers' speed along a direction is only its part that way, and the figures that name no direction are of the mean.", "Branches are counted from the lowest at each wavevector.", "The phonons' mesh has 630 wavevectors, and a listed mode's share of the heat is that of all its equivalent wavevectors together. The modes nearest Γ also stand for the longer waves that the mesh misses, so their shares, and those of the lowest frequencies, depend on the mesh.", "Tunnelling between branches is in the conductivity, and is left out of the shares of the heat and of the medians.", "An element's sites are numbered in the order in which the structure lists them.", "The heat capacity and the diffusivity too are the vibrations' alone.", "Wavevectors q are in the reciprocal axes of the conventional cell. After ≡ comes the shortest equivalent one.", "The remaining notes are on the crystal's structure and ground state.", "In our tests on oxides, the gap in r²SCAN with a U missed measured ones by 0.5 eV on average, and was about as often too wide as too narrow.", "r²SCAN+U can choose the wrong magnetic order, or give one to a crystal that really has none."], "structure": {"cell": {"a": 6.106, "b": 9.284, "c": 6.403}, "sites": [["Ca", "4a", 0, 0, 0], ["Fe", "4c", 0, 0.353, 0.25], ["Ga", "4c", 0, 0.646, 0.25], ["O", "8f", 0, 0.2523, 0.5046], ["O", "8g", 0.2206, 0.5023, 0.25]], "relaxed_in": "r²SCAN+U (U = 2.5 eV on Fe)", "starting_structure": "a calculated one from the Alexandria database"}, "values": {"conductivity_W_per_m_K": 8.1, "conductivity_by_axis_W_per_m_K": {"a": 6.5, "b": 4.9, "c": 13}, "isotopically_pure_conductivity_W_per_m_K": 8.2, "conductivity_in_100_nm_grains_W_per_m_K": 6.7, "conductivity_by_axis_within_one_100_nm_grain_W_per_m_K": {"a": 5.1, "b": 4.0, "c": 11}, "frequency_below_which_heat_is_carried_in_100_nm_grains_cm-1": {"50%": 101, "90%": 259}, "percent_of_heat_by_the_lowest_three_branches_in_100_nm_grains": 52, "lattice_thermal_diffusivity_mm2_per_s": 2.7, "isochoric_heat_capacity_MJ_per_m3_K": 2.97, "heat_carriers": {"median_free_path_nm": 16, "median_speed_km_per_s": 3.4, "median_lifetime_ps": 4.1, "percent_of_heat_capacity_that_carries_half_the_heat": 2.7}, "heat_carriers_along_the_best_direction": {"median_speed_km_per_s": 3.3, "median_lifetime_ps": 3.7, "percent_of_heat_capacity_that_carries_half_the_heat": 1.9}, "heat_carriers_along_the_worst_direction": {"median_speed_km_per_s": 2.3, "median_lifetime_ps": 4.9, "percent_of_heat_capacity_that_carries_half_the_heat": 1.0}, "frequency_below_which_heat_is_carried_cm-1": {"50%": 89, "90%": 236}, "percent_of_heat_by_frequency_cm-1": {"0 to 50": 15, "50 to 100": 42, "100 to 150": 19, "150 to 200": 9, "200 to 250": 6, "250 to 300": 3, "300 to 350": 2, "over 350": 4}, "percent_of_heat_by_branch": {"1": 22, "2": 21, "3": 15, "4": 9, "5": 2, "6": 3, "7 to 42": 28}, "modes_that_carry_the_most_heat": [{"branch": 3, "at": "q = (0, 0, 1/7)", "equivalent_wavevectors": 2, "frequency_cm-1": 59, "speed_km_per_s": 7.7, "lifetime_ps": 16, "percent_of_heat": 1.9}, {"branch": 1, "at": "q = (1/9, 1/5, 1/7)", "equivalent_wavevectors": 8, "frequency_cm-1": 43, "speed_km_per_s": 4.1, "lifetime_ps": 15, "percent_of_heat": 1.5}, {"branch": 3, "at": "q = (1/9, 0, 1/7)", "equivalent_wavevectors": 4, "frequency_cm-1": 65, "speed_km_per_s": 7.0, "lifetime_ps": 8.5, "percent_of_heat": 1.4}, {"branch": 2, "at": "q = (1/9, 0, 1/7)", "equivalent_wavevectors": 4, "frequency_cm-1": 39, "speed_km_per_s": 4.4, "lifetime_ps": 20, "percent_of_heat": 1.2}, {"branch": 3, "at": "q = (1/9, 0, 0)", "equivalent_wavevectors": 2, "frequency_cm-1": 41, "speed_km_per_s": 6.6, "lifetime_ps": 19, "percent_of_heat": 1.2}, {"branch": 3, "at": "q = (1/9, 1/5, 1/7)", "equivalent_wavevectors": 8, "frequency_cm-1": 72, "speed_km_per_s": 6.1, "lifetime_ps": 5.0, "percent_of_heat": 1.1}, {"branch": 2, "at": "q = (1/9, 1/5, 1/7)", "equivalent_wavevectors": 8, "frequency_cm-1": 46, "speed_km_per_s": 4.0, "lifetime_ps": 11, "percent_of_heat": 1.0}, {"branch": 3, "at": "q = (1/9, 1/5, 0)", "equivalent_wavevectors": 4, "frequency_cm-1": 59, "speed_km_per_s": 6.4, "lifetime_ps": 7.7, "percent_of_heat": 1.0}], "heat_capacity_weighted_anharmonic_linewidth_percent_of_frequency": 3.0, "cubic_forces_at_classical_thermal_displacements_percent_of_harmonic": 25, "four_phonon_percent_of_heat_carrying_phonons_scattering": 11, "tunnelling_percent_of_conductivity": 7}, "ground_state": {"method": "r²SCAN+U", "program": "dft", "energy_above_hull_meV_per_atom": 73, "magnetic_order": "antiferromagnetic"}, "notes_on_the_results": {"notes": ["The forces are those of the antiferromagnetic state that was calculated, at 0 K. Its spins then have less symmetry than the crystal, so the fit averages the force constants over their domains, and misses the harmonic forces by 0.4%. Heat that the spins carry is left out, and so is their scattering of phonons. That scattering would lower the lattice's part, above all where the spins are disordered. In our test at 300 K, MnF₂, MnO and MnTe, and NiO and Fe₂O₃ with a U, came out at 0.7 to 1.4 times their measured conductivities, but Cr₂O₃ at 3.4 times.", "The conductivity would be 13% higher without four-phonon scattering, and 4% lower in the relaxation-time approximation.", "Our own correction for the longest sound waves, which phono3py's mesh samples poorly, gives 7% of the conductivity.", "The grains' walls are taken to scatter every phonon. The conductivity in grains includes 0.57 W/(m K) of tunnelling, which was calculated again with the walls' scattering added to the modes' widths. The values by axis within one grain include tunnelling.", "Tunnelling isn't calculated again for the mean values without four-phonon scattering and with one isotope of each element, but is held at 0.57 W/(m K).", "By the fitted force constants, the lowest optical mode at Γ is 55 cm⁻¹, moving the atoms mostly along c, with 44% of its kinetic energy on Ga, 36% on Fe and 20% on O (20% on O1); and the lowest mode of the waves that double the cell, at the zone-boundary point q = (1, 0, 0) ≡ (0, 1, 0), is 29 cm⁻¹, moving the atoms mostly along c, with 36% of its kinetic energy on Ga, 30% on Fe and 26% on O (17% on O1). Under 40 cm⁻¹ the fit can be off by tens of cm⁻¹, and can hide a weak instability. A mode can be low because its atoms are heavy, so these shares needn't show which atom is held most loosely.", "A separate calculation of its harmonic spectrum, by frozen waves, found no imaginary mode at its own wavevectors."]}, "run_times": {"this_property": ["Drawing of randomly displaced supercells: 3 s on 4 vCPUs (AMD EPYC).", "r²SCAN+U single point, 54 runs (spin-polarised): from 11 s (84 atoms, 2 k-points) to 1.8 min (140 atoms, 2×2×2 k-mesh) on 16 vCPUs (AMD EPYC), summing to 30 min.", "PBEsol+U single point (28 atoms, 24 k-points, spin-polarised): 17 s on 4 vCPUs (AMD EPYC).", "PBEsol+U single point (28 atoms, 96 k-points, spin-polarised): 16 s on 16 vCPUs (AMD EPYC).", "PBEsol+U relaxation (28 atoms, 24 k-points, spin-polarised, 8 steps): 15 s on 16 vCPUs (AMD EPYC).", "PBEsol+U single point with band energies, 3 runs (28 atoms, 96 k-points, spin-polarised): from 22 s (bands at 18 k-points) to 41 s (bands at 73 k-points) on 16 vCPUs (AMD EPYC), summing to 1.7 min.", "PBEsol+U DFPT permittivity and Born charges with their ground state (28 atoms, 50 k-points, further k-points of its own for the field's response, spin-polarised): 65 s on 16 vCPUs (AMD EPYC).", "phono3py and FourPhonon, phonon Boltzmann transport with three-phonon scattering and randomly sampled four-phonon processes, after a fit of force constants to given forces (14 atoms, 630 three-phonon q-points): 5.0 min on 16 vCPUs (Intel Xeon).", "Together these used 10 vCPU-hours."]}}